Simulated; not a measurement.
{"formula": "Sr4HgF10", "space_group": "I4/m", "property": "refractive index and optical absorption", "method": {"name": "r²SCAN by independent particles, moved to HSE06's gap, without excitons, local fields, phonons or spin–orbit coupling", "program": "dft", "known_error": "In our tests on 54 crystals with direct gaps over 1.2 eV, it missed the refractive index measured below the gap by 3% on average, while Abbe numbers were about a quarter too high, and absorption near the edge was often only half the measured."}, "notes": ["If p, d or f levels of Hg form a band edge, spin–orbit coupling mixes them, which can brighten a weak or forbidden transition, though not one that parity forbids.", "The onsets rest on HSE06's gap, which is too narrow in such halides, and leave out excitons, which lower a real edge and so take back part of that error. In our tests on five, that gap lay from 1.5 eV under the measured edge of absorption to 0.3 above it.", "The remaining notes are on the crystal's structure and ground state.", "The gap of a halide in r²SCAN is typically 25 to 35% too narrow, by our tests.", "With spin–orbit coupling a gap in r²SCAN is usually too narrow, so it needn't be nearer the real one than the gap without."], "caution": "Some of these results are doubtful; see the notes after them.", "values": {"refractive_index_at_long_wavelengths": 1.52, "electronic_permittivity": 2.3, "refractive_index_at_589_nm": 1.53, "birefringence_at_long_wavelengths": 0.0, "birefringence_at_589_nm": 0.0, "abbe_number": 71, "onset_of_direct_absorption_at_1_per_μm_eV": 6.4, "onset_above_band_gap_eV": 0.68, "onset_of_direct_absorption_at_10_per_μm_eV": 6.61, "direct_absorption_at_589_nm_per_μm": 0, "efficiency_of_an_ideal_solar_cell_0.5_μm_thick_by_direct_absorption_percent": 0.0}, "structure": {"cell": {"a": 9.079, "c": 5.745}, "sites": [["Sr", "8h", 0.2015, 0.3998, 0], ["Hg", "2a", 0, 0, 0], ["F", "4d", 0, 0.5, 0.25], ["F", "16i", 0.0987, 0.1964, 0.245]], "relaxed_in": "r²SCAN", "starting_structure": "a calculated one from the Alexandria database"}, "ground_state": {"method": "r²SCAN", "program": "dft", "energy_above_hull_meV_per_atom": 6, "magnetic_order": "none"}, "notes_on_the_results": {"notes": ["Every transition is moved up by 1.43 eV, which makes the least direct gap 5.81 eV, as in HSE06. The band gap in HSE06 is 5.72 eV, and without phonons nothing is absorbed between the two.", "The transition across r²SCAN's least direct gap, at Γ, is forbidden or nearly so: its Kane energy 2|p|²/m is under 0.01 eV. The first transition at that point whose mean Kane energy is 1 eV or more lies 0.61 eV higher.", "Direct absorption that is under 1 per μm, but can still matter in a thick piece, begins at the least direct gap of 5.81 eV.", "The polarisations' onsets lie close together: their spread, from where one reaches 1 per μm to where all do, is 0.01 eV.", "Up to 13 eV, the mean ε₂, smoothed by 0.1 eV, has peaks of 1.3 at 7.1 eV, 1.3 at 8.5 eV, 0.76 at 10.3 eV and 0.93 at 10.8 eV.", "Spin–orbit coupling, which is left out, narrows the least direct gap by 0.20 eV, and may move the onsets by as much."]}, "run_times": {"this_property": ["HSE06 single point with band energies (15 atoms, 24 k-points, bands at 1 k-point): 13 s on 16 vCPUs (Intel Xeon).", "r²SCAN single point with independent-particle optics (15 atoms, 81 k-points, 135 bands, k·p interpolation between the k-points): 38 s on 4 vCPUs (Intel Xeon).", "r²SCAN single point with independent-particle optics (15 atoms, 81 k-points, 1 k-point for the optics, 48 empty bands): 14 s on 4 vCPUs (Intel Xeon).", "Together these used 6.9 vCPU-minutes."]}}